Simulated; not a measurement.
{"reaction": "V(NtBu)I3 → V(NtBu)I2 + I", "what": "Loss of I from (tert-butylimido)triiodovanadium as a radical, in the gas", "ligands": {"NtBu": "tert-butylimido"}, "about": "Each species is calculated as one uncharged molecule in vacuum, in its lowest form found, whatever its form in a real solid, liquid or vapour. Molecules are chosen to fill series, and some have never been made.", "series": ["Loss of I from M(NtBu)I3 as a radical, in the gas", "Loss of X from V(NtBu)X3 as a radical, in the gas"], "method": {"program": "The DFT code, in Gaussian basis sets, with all electrons and scalar relativity (X2C).", "structures": "Shapes, conformers and spins were searched with the learned potential OrbMol-v2. The lowest few of each spin were then relaxed in PBE0-D3(BJ), which also gave the harmonic vibrations. That used x2c-TZVPPall on C and H, and the energies' basis on other atoms.", "energies": "Single points on those structures, each with a search for lower electronic states, in x2c-TZVPPall (quadruple zeta from K on) with added diffuse functions, and with no counterpoise correction. Open shells are unrestricted, and so is a singlet where that lowers it. Each species has the spin that is lowest in ωB97M-V, which is the main method. ωB97M(2) is a double hybrid. Its second-order term can fail badly for a partly filled d shell, above all in the first row.", "CCSD(T)": "On restricted Hartree–Fock orbitals, in x2c-TZVPPall, plus MP2's change on going to x2c-QZVPPall with added diffuse functions. Hf to Hg instead have cc-pwCVTZ-PP and cc-pwCVQZ-PP, with core potentials. The valence is correlated, with any shells just under it, and the rest is frozen. It isn't extrapolated to a complete basis.", "thermal_terms": "An ideal gas at 1 bar, of rigid rotors with PBE0-D3(BJ)'s unscaled harmonic vibrations. The entropy of modes under about 100 cm⁻¹ is damped by Grimme's formula. Only one conformer counts, so entropies and free energies of floppy molecules are rough. All the methods share these terms, and the spin–orbit shift.", "charges_and_bond_orders": "Intrinsic charges and spin populations come from the DFT code's own form of intrinsic atomic orbitals, and bond orders are Wiberg–Mayer indices in similar orbitals.", "spin_orbit_coupling": "Its shift is that of self-consistent two-component PBE0, in a triple-zeta basis with spin–orbit core potentials on heavy atoms. A light degenerate radical has its first-order lowering instead, and a free F, Cl or Br atom has its hydride's shift plus that lowering (an atom's from the DFT code's built-in PBE atom)."}, "check_against_measurements": "On 30 measured transition metals' bond enthalpies (nearly all to F, Cl or methyl, and none of them to Zr or Hf), ωB97M-V is off by a mean of 18 kJ/mol (4.8%), and passes the marks that were set beforehand. Its changes between like molecules are 23% off, and 47 of the 49 clear ones have the right sign. The other methods' mean errors are PBE0-D3(BJ) 3.7%, r²SCAN-D4 6.2%, ωB97M(2) 5.3%, CCSD(T) 3.8% on 25. CCSD(T)'s leaves out 1 case with a free Cu atom or opposed spins, withheld by a rule made after this check showed that such values can be far off.", "check_of_the_search": "Of 139 random reactions that were searched again, with 2.5 times the effort and other random starts, 0 of 263 species and 2 of 32 saddles came out over 4 kJ/mol lower. The largest fall in a barrier was 41 kJ/mol (13%). The reaction enthalpies moved by a mean of 0.1 kJ/mol (0.04%). That leaves out 1 whose repeat hadn't ended.", "doubts": ["Some of these results are doubtful; see the notes after them."], "products_less_reactants": {"enthalpy_at_298_K_kJ_per_mol": {"ωB97M-V": 169.9, "PBE0-D3(BJ)": 204.0, "r²SCAN-D4": 234.8, "ωB97M(2)": 275.2, "CCSD(T)": 221.8}, "agreement": "The 5 values agree on its sign. They span 105 kJ/mol, or 62% of ωB97M-V's.", "its_parts_kJ_per_mol": {"ωB97M-V electronic energy": 202.1, "spin–orbit shift": -29.6, "PBE0-D3(BJ) zero-point energy": -4.0, "heating to 298 K": 1.4}, "PBE0-D3(BJ)_entropy_at_298_K_J_per_mol_K": 160, "ωB97M-V_Gibbs_energy_at_1_bar_kJ_per_mol": {"298 K": 122, "500 K": 88, "700 K": 55}, "D3(BJ)_dispersion's_part_of_PBE0's_value_kJ_per_mol": 18.8}, "the_broken_bond_in_PBE0-D3(BJ)": {"ligand": "I", "distances_Å": {"V–I": 2.51}, "bond_order": 0.99, "relaxed_force_constant_N_per_m": 170, "ligand's_intrinsic_charge_e": -0.28, "ligand's_Bader_charge_e": -0.42, "electronic_energy_to_part_the_unrelaxed_fragments_kJ_per_mol": 258, "their_relaxation_afterwards_kJ_per_mol": {"the rest": -22, "the ligand": 0}}, "ceilings_on_the_rate": {"method": "A rough ceiling, as no path was searched: the equilibrium constant, times the rate at which the two products would rejoin if every collision of hard spheres 5 Å across did so, and at most kT/h. A barrier to rejoining, a change of spin or the need to line up makes the real rate lower, perhaps by powers of ten. It's the forward rate alone, in the high-pressure limit, so a small molecule at a reactor's pressure can be far slower, and a surface far faster. The rates aren't checked against measurements, and an error of 10 kJ/mol changes one 8-fold at 300 °C. The methods share their entropies, whose error can be tenfold too, and isn't in the spread.", "200 °C": {"log10_of_the_rate_per_s": {"ωB97M-V": -0.7, "PBE0-D3(BJ)": -4.4, "r²SCAN-D4": -7.8, "ωB97M(2)": -12.3, "CCSD(T)": -6.4}, "spread_across_methods_in_powers_of_ten": 11.6, "in_ωB97M-V": {"set_by": "the products' parting", "ΔH_kJ_per_mol": 169, "log10_of_the_prefactor_of_exp(−ΔH/RT)_per_s": 18.0}}, "300 °C": {"log10_of_the_rate_per_s": {"ωB97M-V": 2.6, "PBE0-D3(BJ)": -0.5, "r²SCAN-D4": -3.3, "ωB97M(2)": -7.0, "CCSD(T)": -2.1}, "spread_across_methods_in_powers_of_ten": 9.6, "in_ωB97M-V": {"set_by": "the products' parting", "ΔH_kJ_per_mol": 169, "log10_of_the_prefactor_of_exp(−ΔH/RT)_per_s": 18.0}}, "400 °C": {"log10_of_the_rate_per_s": {"ωB97M-V": 4.9, "PBE0-D3(BJ)": 2.3, "r²SCAN-D4": -0.1, "ωB97M(2)": -3.3, "CCSD(T)": 0.9}, "spread_across_methods_in_powers_of_ten": 8.2, "in_ωB97M-V": {"set_by": "the products' parting", "ΔH_kJ_per_mol": 169, "log10_of_the_prefactor_of_exp(−ΔH/RT)_per_s": 18.0}}}, "species": [{"species": "V(NtBu)I3", "name": "(tert-butylimido)triiodovanadium", "formula": "C4H9I3NV", "spin": "singlet", "starts_relaxed": {"by the learned potential": 24, "by DFT, until clearly higher": 2}, "in_PBE0-D3(BJ)": {"bonds_to_the_centre": [{"ligand": "NtBu", "count": 1, "distances_Å": {"V–N": 1.582}, "bond_order": 2.24, "relaxed_force_constant_N_per_m": 805, "ligand's_intrinsic_charge_e": -0.04}, {"ligand": "I", "count": 3, "distances_Å": {"V–I": 2.51}, "bond_order": 0.99, "relaxed_force_constant_N_per_m": 170, "ligand's_intrinsic_charge_e": -0.28}], "angles_degrees": {"I–V–I": [113, 114], "I–V–N": [105]}, "centre's_charge_e": {"intrinsic": 0.86, "Bader": 1.64}, "dipole_moment_D": 3.76, "highest_filled_level_eV": -7.32, "orbital_gap_eV": 3.9, "zero_point_energy_kJ_per_mol": 339.7, "entropy_at_298_K_J_per_mol_K": 509, "strongest_harmonic_infrared_bands_[cm⁻¹,km/mol]": [[327, 69], [526, 44], [1315, 157], [3059, 38], [3144, 36]], "atoms_Å": "V 0.000 0.000 0.000; C -1.622 -3.319 0.772; C -2.180 -1.901 0.857; C -3.359 -1.715 -0.094; C -2.568 -1.547 2.291; N -1.144 -0.997 0.449; H -2.394 -4.031 1.067; H -0.765 -3.436 1.436; H -1.304 -3.548 -0.246; H -3.066 -1.944 -1.119; H -3.723 -0.688 -0.061; H -4.170 -2.384 0.197; H -2.942 -0.525 2.348; H -3.351 -2.227 2.632; H -1.710 -1.639 2.956; I 0.629 1.252 2.082; I -1.048 1.446 -1.764; I 1.839 -1.467 -0.873"}}, {"species": "V(NtBu)I2", "name": "(tert-butylimido)diiodovanadium", "formula": "C4H9I2NV", "spin": "doublet", "⟨S²⟩_in_ωB97M-V": 0.807, "starts_relaxed": {"by the learned potential": 32, "by DFT, until clearly higher": 1}, "in_PBE0-D3(BJ)": {"bonds_to_the_centre": [{"ligand": "NtBu", "count": 1, "distances_Å": {"V–N": 1.604}, "bond_order": 2.18, "relaxed_force_constant_N_per_m": 701, "ligand's_intrinsic_charge_e": -0.16}, {"ligand": "I", "count": 2, "distances_Å": {"V–I": 2.538}, "bond_order": 0.87, "relaxed_force_constant_N_per_m": 157, "ligand's_intrinsic_charge_e": -0.41}], "angles_degrees": {"I–V–I": [134], "I–V–N": [113]}, "centre's_charge_e": {"intrinsic": 0.98, "Bader": 1.58}, "centre's_intrinsic_spin_population": 1.4, "dipole_moment_D": 3.51, "highest_filled_level_eV": -7.18, "orbital_gap_eV": 3.91, "zero_point_energy_kJ_per_mol": 335.8, "entropy_at_298_K_J_per_mol_K": 489, "strongest_harmonic_infrared_bands_[cm⁻¹,km/mol]": [[364, 50], [1286, 188], [3055, 50], [3140, 46], [3145, 42]], "atoms_Å": "V 0.000 0.000 0.000; C 2.494 -2.673 1.050; C 2.697 -1.371 0.279; C 3.637 -0.433 1.034; C 3.227 -1.647 -1.127; N 1.425 -0.721 0.153; H 2.089 -2.472 2.042; H 3.448 -3.192 1.159; H 1.799 -3.327 0.522; H 4.618 -0.901 1.138; H 3.754 0.508 0.495; H 3.248 -0.218 2.029; H 3.338 -0.716 -1.683; H 2.545 -2.300 -1.673; H 4.201 -2.136 -1.064; I 0.108 2.131 -1.374; I -1.876 -1.285 1.125"}}, {"species": "I", "name": "iodine atom", "formula": "I", "smiles": "[I]", "spin": "doublet", "⟨S²⟩_in_ωB97M-V": 0.753}], "notes_on_the_results": {"doubts": ["ωB97M-V's reaction energy is 52 kJ/mol below CCSD(T)'s 254 (both electronic), so the main value is unsure.", "The reaction energy by ωB97M(2) lies 40 kJ/mol outside the range of ωB97M-V, PBE0-D3(BJ) and r²SCAN-D4. Either side may be wrong, as where one determinant describes a species badly.", "The DFT code warned of V(NtBu)I3 in CCSD(T) (failed full ci check), so that method's value is less sure."]}, "run_times": ["search over shapes, conformers and spins, with the learned potential OrbMol-v2, 2 runs (17 to 18 atoms): 69 to 95 s each on 4 vCPUs (AMD EPYC).", "PBE0-D3(BJ) relaxations and vibrations, in the DFT code (18 atoms): 659 s on 16 vCPUs (AMD EPYC).", "single points in four functionals, with PBE0's charges and bond orders, in the DFT code (18 atoms): 365 s on 16 vCPUs (AMD EPYC).", "PBE0-D3(BJ) relaxations and vibrations, in the DFT code (17 atoms): 1,964 s on 8 vCPUs (Intel Xeon).", "single points in four functionals, with PBE0's charges and bond orders, in the DFT code (17 atoms): 731 s on 8 vCPUs (AMD EPYC).", "PBE0-D3(BJ) relaxations and vibrations, in the DFT code (1 atoms): 6 s on 4 vCPUs (AMD EPYC).", "single points in four functionals, with PBE0's charges and bond orders, in the DFT code (1 atoms): 7 s on 4 vCPUs (AMD EPYC).", "PBE0 single points without and with spin–orbit coupling, in the DFT code, 2 runs (17 to 18 atoms): 42 to 298 s each on 8 vCPUs (AMD EPYC).", "CCSD(T) in a triple-zeta basis, and MP2 in a quadruple-zeta one, in the DFT code, 2 runs (17 to 18 atoms): 71 to 209 s each on one H200.", "PBE0 single points without and with spin–orbit coupling, in the DFT code (1 atoms): 4 s on 4 vCPUs (AMD EPYC).", "CCSD(T) in a triple-zeta basis, and MP2 in a quadruple-zeta one, in the DFT code (1 atoms): 5 s on 4 vCPUs (AMD EPYC).", "PBE0-D3(BJ) single points of the two unrelaxed fragments, in the DFT code (17 atoms): 50 s on 8 vCPUs (AMD EPYC)."]}